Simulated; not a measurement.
{"formula": "SrGa2NpBr8", "space_group": "P2/m", "property": "magnetic ground state among collinear orders", "method": {"name": "r²SCAN+rVV10", "program": "dft", "known_error": "On compounds of Ce, Yb and the actinides in our tests, it told rightly whether a magnet has a net moment or is an antiferromagnet in 29 of 41, and gave moments to 30 of 43 that have no magnetic order."}, "notes": ["The moments are spins alone, and a site's is that within a sphere whose radius is about 0.4 of its atom's shortest bond.", "A label such as Br2 counts that element's sites, in the structure's order.", "A partly filled 5f shell has several states in r²SCAN, and a calculation can end in one that is up to 0.1 eV per atom above the lowest, with another gap and another ranking of the magnetic orders.", "The moments on neptunium are the spins alone, without the orbital moment, which opposes the spin and is usually as large or larger. The real moments on neptunium, and their order, may be quite different, or they may vanish.", "r²SCAN puts the filled 5f levels of neptunium too high and the empty ones too low, so the real gap may be much wider than r²SCAN's, as it was by 1.5 to 2 eV in our tests of three dioxides. Spin–orbit coupling, which is left out, splits the 5f bands of neptunium, and may change the band gap markedly."], "values": {"magnetic_order": "antiferromagnetic", "kind_of_order_is_decided_in_this_method": false, "net_moment_μB_per_formula_unit": 0.0, "site_moments_μB": {"Np": [3.01, -3.01], "Br2": [0.04, -0.04]}, "list_of_orders_from_another_structure_or_filling": null}, "structure": {"cell": {"a": 6.795, "b": 8.779, "c": 7.067, "beta": 91.7}, "sites": [["Sr", "1a", 0, 0, 0], ["Ga", "2l", 0.5, 0.2395, 0.5], ["Np", "1b", 0, 0.5, 0], ["Br", "2m", 0.2555, 0, 0.3553], ["Br", "2n", 0.2141, 0.5, 0.3297], ["Br", "4o", 0.2443, 0.2698, 0.8617]], "relaxed_in": "r²SCAN+rVV10", "starting_structure": "a calculated one from the Alexandria database"}, "ground_state": {"method": "r²SCAN+rVV10", "program": "dft", "energy_above_hull_meV_per_atom": 165}, "notes_on_the_results": {"notes": ["The magnetic order is undecided, since the orders that were compared may have ended in different structures or states. The values are for the one that ends lowest. Spins are opposed in all of the Np–Np pairs at 6.80 Å and in all at 7.07 Å. The spins form alternating (1 1 −1) layers, 4.3 Å apart. With its spins parallel, the net moment is 3.00 μB per formula unit, which counts the spin outside the spheres too.", "This is the lowest state found from eight collinear starts. The comparison of the orders puts this state 1.1 meV per Np below parallel spins.", "Parallel spins gain 160 meV per Np in a state that another run of the search reached, and that their final run lacks. The comparison of the orders is with that run. So the difference isn't counted as a coupling of the spins, and parallel ones may lie lower still. Much of that gain may come from another filling of the f orbitals.", "Its bands and formation energy have no values with spin–orbit coupling, since the further runs for that didn't find the crystal's gap again, even without the coupling.", "The sizes of their spin moments in μB with the coupling, and in brackets without it, are: Np 2.85 (3.01)."]}}